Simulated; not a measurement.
{"formula": "Sr2LaAg", "space_group": "P4mm", "property": "plasma frequency and Fermi velocity", "method": {"name": "r²SCAN", "program": "The DFT code and BoltzTraP2 26.3.1", "known_error": "In our tests on 28 metals, its plasma frequencies missed the measured ones by 13% in the median and were mostly too high, most of all in the magnets Fe and FeSn, at 1.7 and 2.6 times the measured."}, "notes": ["BoltzTraP2 interpolated the bands from 299 irreducible k-points. The sums over the Fermi surface are at 300 K, without spin–orbit coupling. The plasma frequency is Drude's, unscreened. All electrons are taken to have one mean free path λ, which isn't calculated. Correlations that make electrons heavier are left out.", "These are the figures of the magnetic order that is given, and can change much with that order.", "The remaining notes are on the crystal's structure and ground state.", "r²SCAN can give a metal moments that are too large, or that the real one lacks, and can choose the wrong order."], "caution": "The crystal's structure or ground state is in some doubt; see the notes after the results.", "values": {"plasma_frequency_eV": 1.93, "rms_fermi_velocity_1e5_m_per_s": 2.62, "resistivity_times_mean_free_path_1e-16_ohm_m2": 38.7, "lowest_plasma_frequency_eV": 1.14, "highest_plasma_frequency_eV": 2.22, "resistivity_times_mean_free_path_along_best_axis_1e-16_ohm_m2": 30.4, "resistivity_times_mean_free_path_along_worst_axis_1e-16_ohm_m2": 86.1, "spin_polarisation_of_current_percent": -8}, "structure": {"cell": {"a": 3.942, "c": 10.216}, "sites": [["Sr", "1a", 0, 0, 0], ["Sr", "1b", 0.5, 0.5, 0.3432], ["La", "1a", 0, 0, 0.6372], ["Ag", "1b", 0.5, 0.5, 0.8026]], "relaxed_in": "r²SCAN", "starting_structure": "a calculated one from the Alexandria database"}, "ground_state": {"method": "r²SCAN", "program": "dft", "energy_above_hull_meV_per_atom": 58, "magnetic_order": "ferromagnetic", "kind_of_order_is_decided_in_this_method": false}, "notes_on_the_results": {"notes": ["The plasma frequency is 2.22 eV in the ab plane and 1.14 along c, with a root mean square of 1.93.", "The resistivity times λ is 30.4 × 10⁻¹⁶ Ω m² in the ab plane and 86.1 along c, with a harmonic mean of 38.7.", "The mean plasma frequency is 1.31 eV for the majority spin and 1.42 eV for the minority spin, which add in squares. In these sums the two spins have 0.43 and 0.39 states per eV and atom, with root-mean-square velocities of 2.45 and 2.80 × 10⁵ m/s. With one relaxation time, the current's spin polarisation is 8%, in favour of the minority spin.", "The remaining notes are on the crystal's structure and ground state.", "In its magnetic order, a distortion strains the crystal by up to 0.2% and shifts atoms by up to 0.08 Å, which is averaged out in the structure that is given."]}, "run_times": {"this_property": ["r²SCAN single point with band energies, 5 runs (8 atoms, 800 k-points, spin-polarised): from 73 s (bands at 51 k-points) to 5.6 min (bands at 320 k-points) on 16 vCPUs, summing to 12 min.", "BoltzTraP2, band interpolation and Boltzmann transport, 3 runs (8 atoms): from 3 s (11 bands, 51 irreducible k-points) to 4 s (12 bands, 299 irreducible k-points) on 4 vCPUs (AMD EPYC), summing to 10 s.", "Together these used 3.2 vCPU-hours."]}}